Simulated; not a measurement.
{"material": "amorphous SiO₂/largely crystalline HfO₂ with an oxide layer of 50% Be and 50% V, at 10.9×10¹⁴ cations/cm²", "family": "thinner and thicker dipole layers between amorphous silica and largely crystalline hafnia", "design": {"dopant": "V", "codopant": "Be", "share": 50, "cations": 12}, "added_cations_1e14_per_cm2": {"Be": 5.44, "V": 5.44}, "method": "Learned potentials made this structure. NEP89 quenched the two films, and PET-MAD relaxed them, and then, with every mass set to 25 u, melted the middle of the stack at 5000 K, held it at 3200 K for 4.5 ps, cooled it to 1400 K in 9 ps and then to 100 K, and relaxed it. r²SCAN at 500 eV (PAW, Γ point, dipole correction) then relaxed it for up to 12 steps, towards 0.12 eV/Å. Atoms tagged 0 stayed where the potentials put them, and those tagged 2 moved as one body. The undoped stacks' and crystalline oxides' values were calculated beforehand in the DFT code, with the same PAW files. A threshold shift is the vacuum step of a blank, which is the same stack with a layer of HfO₂, less this stack's. The blank's layer has as many cations as this one. What HSE06 adds to the blank is taken from a blank with eight. No cell was tested for whether bonds still join the silica to the hafnia.", "check_against_measurements": "At this dose the method failed its check. With La, Al and Y, mean shifts from the blank were 0.37 V off, where predicting no shift gives 0.29, though the three came out in the measured order. From the stack with no layer, which wasn't the check's zero, they were 0.20 V off. The measured values were interpolated or scaled from other doses, and the other elements and quantities are unchecked at this one. No measured shift was compared for Be. No measured shift was compared for V.", "limits": "There is no silicon channel, gate metal or fixed charge, and the layer was put at the interface by hand. The potentials have no explicit long-range electrostatics. PET-MAD's energies favour large dipoles more than r²SCAN's do, so it probably exaggerates differences between layers. The slab's free faces can set its gap. The melt's height is fixed by an assumed volume for each oxide, which the added thickness mostly repeats.", "note": "This is one small glass. Its step scatters from glass to glass by 0.6 to 1.2 V, depending on the layer, so only the mean of many is a prediction. A state's shares are as the DFT code divides it among the atoms, and another division would give other shares.", "zero_of_the_shifts": "The blank only adds HfO₂ to HfO₂, which should shift nothing, yet its vacuum step lies 0.41 ± 0.05 V from that of the stack with no layer, for an unknown cause. So the zero of these shifts is unsure by about that much, and those from the blank were mostly more negative than the measured ones. This layer's mean shift is negative from the blank and positive from the stack with no layer, so the calculation doesn't show which way it moves a threshold.", "threshold_shift_of_all_cells_V": {"mean": -0.042, "standard_error": 0.078, "cells": 124, "mean_from_the_stack_with_no_layer": 0.357}, "r2SCAN": {"vacuum_step_hafnia_less_silica_eV": -1.892, "slab_gap_eV": 2.272, "highest_filled_state_shares": {"O": 0.94, "Si": 0.03, "Hf": 0.0, "Be": 0.02, "V": 0.01}, "lowest_empty_state_shares": {"O": 0.24, "Si": 0.0, "Hf": 0.04, "Be": 0.01, "V": 0.71}, "threshold_shift_V": 0.116, "largest_force_left_eV_per_angstrom": 0.399, "dopants": {"Be": {"effective_coordination_number": 3.37, "oxygen_bond_angstrom": 1.599, "share_of_its_oxygens_on_Si": 0.19, "share_of_its_oxygens_on_Hf": 0.56}, "V": {"effective_coordination_number": 3.98, "oxygen_bond_angstrom": 1.741, "share_of_its_oxygens_on_Si": 0.12, "share_of_its_oxygens_on_Hf": 0.69}}, "Si_O_Si_bridges": 45, "oxygens_on_one_Si": 6, "O_O_bonds": 0}, "structure_from_the_learned_potentials": {"cell_angstrom": [10.5, 10.5, 30.0], "elements": "O Si O Si O O O O O O Si O Si O O O O Si O Si O O O Si O O Si O O O O Si Si Si O O Si O Si O O O O O O O Si Si Si O Si O Si Si O Si O O O O Si O Si Si O O O O O O Si O O Hf O O O O O O O Hf O O Hf O O Hf Hf Hf Hf O O O O O Hf O O O O O Hf O Hf Hf Hf O Hf O Hf Hf O O O Hf O Hf Hf O O O O Hf O O O O O O Hf O O Hf O O Hf O O Hf Hf O O O O Be O O V V Be O O O V Be O O Be O O V O Be O O Be O O O O O V O O V O", "tags": "100011000101101101011011100110011111000111001110001001111000010000000100112112122211122211122211212112212121122112112112212212222112221121122211111111111111111111111111111111111", "positions_angstrom": [[1.094, 2.904, 10.554], [8.499, 0.38, 6.528], [6.005, 5.307, 8.12], [9.253, 5.872, 7.063], [6.978, 2.113, 12.117], [6.956, 3.779, 10.043], [2.183, 1.842, 8.309], [8.112, 10.235, 7.971], [0.698, 2.908, 6.388], [6.226, 8.996, 9.374], [9.8, 2.844, 7.235], [9.771, 6.098, 10.762], [0.967, 1.737, 9.434], [5.594, 0.103, 7.502], [2.942, 3.7, 12.17], [8.931, 0.715, 10.93], [1.512, 9.627, 7.977], [6.441, 8.539, 10.909], [10.091, 1.973, 8.572], [9.05, 7.305, 9.941], [4.364, 4.029, 9.863], [7.318, 10.379, 5.516], [6.602, 1.027, 9.803], [4.074, 4.54, 11.385], [6.891, 9.848, 11.797], [7.854, 5.862, 6.231], [1.434, 7.113, 6.214], [10.35, 9.811, 12.573], [2.82, 8.267, 9.957], [1.994, 0.681, 5.948], [9.397, 4.352, 7.602], [10.13, 10.103, 11.035], [1.234, 1.191, 14.468], [1.37, 3.31, 12.098], [9.306, 6.502, 13.381], [5.023, 8.059, 11.477], [5.011, 2.874, 6.313], [5.503, 6.865, 6.013], [4.252, 7.87, 6.02], [7.593, 7.4, 10.725], [2.64, 8.08, 12.665], [0.874, 0.351, 10.271], [9.069, 6.907, 8.326], [4.816, 9.271, 5.305], [9.78, 8.738, 10.172], [3.48, 6.03, 11.265], [6.916, 3.69, 11.674], [2.5, 8.381, 8.369], [2.096, 2.129, 6.704], [8.59, 2.023, 6.506], [3.471, 7.638, 11.325], [5.71, 4.23, 5.732], [5.738, 3.947, 8.996], [9.537, 5.385, 12.204], [8.222, 4.43, 12.24], [7.362, 0.812, 11.231], [0.371, 4.517, 12.513], [1.685, 7.072, 7.833], [0.053, 6.23, 6.095], [9.991, 10.393, 6.222], [1.025, 9.971, 6.447], [5.512, 4.378, 12.168], [6.66, 10.376, 8.683], [6.28, 5.552, 6.519], [3.852, 8.416, 7.487], [5.303, 1.534, 5.431], [3.381, 3.003, 6.279], [5.571, 2.79, 7.858], [1.128, 8.597, 5.619], [2.774, 3.348, 19.473], [5.718, 0.02, 5.878], [2.946, 6.941, 5.528], [8.199, 2.733, 20.407], [8.272, 9.255, 19.303], [6.443, 9.282, 22.875], [2.891, 5.034, 15.648], [4.119, 3.522, 17.375], [6.441, 4.036, 22.877], [6.196, 9.33, 16.038], [8.194, 3.71, 24.688], [8.193, 8.961, 24.688], [4.691, 5.15, 23.17], [4.702, 5.462, 21.045], [8.166, 0.164, 20.972], [10.14, 0.895, 17.103], [9.942, 9.284, 22.872], [1.2, 1.267, 24.635], [8.192, 10.399, 23.162], [9.991, 6.655, 20.573], [2.854, 1.683, 20.643], [6.215, 7.522, 16.869], [9.945, 1.309, 22.681], [4.694, 1.267, 24.635], [2.94, 4.037, 22.877], [0.262, 2.484, 18.576], [6.212, 2.415, 18.578], [4.694, 10.398, 23.163], [4.692, 0.202, 21.044], [1.19, 3.708, 24.695], [1.757, 1.947, 15.799], [1.209, 7.926, 20.941], [6.442, 6.56, 22.686], [2.942, 7.814, 24.267], [8.202, 5.425, 21.131], [2.942, 2.561, 24.262], [4.808, 4.07, 19.293], [9.943, 2.563, 24.263], [4.884, 6.145, 16.48], [9.924, 1.62, 20.582], [1.188, 8.961, 24.689], [1.192, 5.148, 23.17], [1.092, 9.281, 19.379], [0.511, 8.47, 14.606], [2.945, 1.314, 22.675], [9.959, 8.067, 19.038], [2.895, 6.71, 20.49], [4.688, 3.708, 24.691], [6.555, 6.588, 20.526], [2.912, 6.48, 17.117], [9.946, 4.033, 22.876], [8.185, 1.271, 24.632], [1.329, 5.403, 20.821], [1.198, 6.52, 24.639], [1.191, 10.4, 23.162], [6.955, 7.654, 18.702], [2.947, 6.564, 22.683], [2.941, 9.288, 22.88], [9.942, 6.559, 22.685], [8.194, 6.519, 24.641], [4.705, 8.079, 20.499], [6.463, 1.448, 20.508], [6.441, 1.31, 22.676], [4.694, 8.957, 24.688], [6.443, 7.811, 24.267], [2.25, 7.745, 18.675], [3.168, 0.039, 19.126], [9.943, 7.816, 24.264], [1.019, 2.738, 20.962], [4.604, 8.698, 17.984], [6.44, 2.562, 24.26], [8.194, 5.149, 23.168], [4.693, 6.517, 24.645], [1.242, 0.194, 20.948], [9.887, 0.148, 19.134], [4.804, 2.657, 20.75], [2.848, 0.079, 17.523], [1.121, 2.094, 13.145], [8.447, 9.244, 14.535], [6.974, 2.549, 16.945], [0.952, 3.987, 19.199], [7.707, 9.843, 15.841], [6.518, 1.209, 15.999], [1.464, 5.019, 17.984], [2.285, 10.431, 14.218], [2.095, 8.677, 14.267], [5.38, 0.156, 16.231], [3.827, 5.849, 18.829], [6.691, 7.311, 13.704], [9.92, 9.696, 14.047], [8.594, 10.057, 17.125], [6.402, 3.924, 16.153], [4.387, 4.188, 15.871], [8.667, 2.424, 17.014], [8.206, 4.302, 19.966], [10.301, 0.559, 14.992], [1.331, 10.261, 17.481], [3.317, 1.852, 15.866], [6.33, 10.248, 19.211], [7.923, 6.979, 15.986], [9.796, 4.812, 19.477], [6.704, 4.922, 19.336], [3.936, 0.603, 16.57], [8.141, 7.462, 14.323], [2.871, 7.973, 15.627], [4.167, 2.812, 14.93], [4.724, 9.485, 19.467], [8.196, 7.896, 20.828]]}, "structure_after_r2SCAN": {"cell_angstrom": [10.5, 10.5, 30.0], "elements": "O Si O Si O O O O O O Si O Si O O O O Si O Si O O O Si O O Si O O O O Si Si Si O O Si O Si O O O O O O O Si Si Si O Si O Si Si O Si O O O O Si O Si Si O O O O O O Si O O Hf O O O O O O O Hf O O Hf O O Hf Hf Hf Hf O O O O O Hf O O O O O Hf O Hf Hf Hf O Hf O Hf Hf O O O Hf O Hf Hf O O O O Hf O O O O O O Hf O O Hf O O Hf O O Hf Hf O O O O Be O O V V Be O O O V Be O O Be O O V O Be O O Be O O O O O V O O V O", "tags": "100011000101101101011011100110011111000111001110001001111000010000000100112112122211122211122211212112212121122112112112212212222112221121122211111111111111111111111111111111111", "positions_angstrom": [[1.178, 2.951, 10.464], [8.499, 0.38, 6.528], [6.005, 5.307, 8.12], [9.253, 5.872, 7.063], [7.042, 2.117, 12.1], [6.988, 3.786, 10.015], [2.183, 1.842, 8.309], [8.112, 10.235, 7.971], [0.698, 2.908, 6.388], [6.244, 8.996, 9.389], [9.8, 2.844, 7.235], [9.84, 6.06, 10.685], [0.98, 1.748, 9.403], [5.594, 0.103, 7.502], [3.034, 3.7, 12.18], [8.994, 0.652, 10.992], [1.512, 9.627, 7.977], [6.499, 8.539, 10.911], [10.091, 1.973, 8.572], [9.103, 7.295, 9.921], [4.394, 3.936, 9.881], [7.318, 10.379, 5.516], [6.666, 1.022, 9.809], [4.165, 4.507, 11.378], [6.906, 9.851, 11.808], [7.854, 5.862, 6.231], [1.434, 7.113, 6.214], [10.594, 9.701, 12.469], [2.888, 8.26, 9.939], [1.994, 0.681, 5.948], [9.397, 4.352, 7.602], [10.219, 10.062, 10.982], [1.548, 1.102, 14.229], [1.483, 3.284, 12.004], [9.54, 6.456, 13.274], [5.108, 8.012, 11.511], [5.011, 2.874, 6.313], [5.503, 6.865, 6.013], [4.252, 7.87, 6.02], [7.674, 7.421, 10.756], [2.694, 7.932, 12.571], [0.911, 0.367, 10.225], [9.069, 6.907, 8.326], [4.816, 9.271, 5.305], [9.852, 8.717, 10.109], [3.601, 5.987, 11.151], [6.999, 3.685, 11.64], [2.5, 8.381, 8.369], [2.096, 2.129, 6.704], [8.59, 2.023, 6.506], [3.571, 7.582, 11.248], [5.71, 4.23, 5.732], [5.738, 3.947, 8.996], [9.656, 5.324, 12.115], [8.324, 4.409, 12.186], [7.419, 0.798, 11.236], [0.47, 4.456, 12.456], [1.685, 7.072, 7.833], [0.053, 6.23, 6.095], [9.991, 10.393, 6.222], [1.025, 9.971, 6.447], [5.609, 4.398, 12.16], [6.66, 10.376, 8.683], [6.28, 5.552, 6.519], [3.852, 8.416, 7.487], [5.303, 1.534, 5.431], [3.381, 3.003, 6.279], [5.571, 2.79, 7.858], [1.128, 8.597, 5.619], [3.311, 3.194, 19.13], [5.718, 0.02, 5.878], [2.946, 6.941, 5.528], [8.725, 2.599, 20.05], [8.766, 9.116, 18.939], [6.987, 9.154, 22.521], [3.347, 4.91, 15.281], [4.63, 3.437, 17.02], [6.984, 3.907, 22.522], [6.565, 9.266, 15.86], [8.737, 3.581, 24.333], [8.737, 8.832, 24.334], [5.235, 5.021, 22.816], [5.239, 5.317, 20.699], [8.675, 0.033, 20.619], [10.616, 0.808, 16.888], [10.486, 9.155, 22.517], [1.743, 1.139, 24.281], [8.735, 10.27, 22.808], [10.501, 6.528, 20.215], [3.407, 1.528, 20.293], [6.673, 7.401, 16.473], [10.489, 1.18, 22.326], [5.237, 1.139, 24.28], [3.483, 3.908, 22.523], [0.752, 2.348, 18.285], [6.749, 2.282, 18.178], [5.237, 10.269, 22.808], [5.205, 0.061, 20.694], [1.734, 3.579, 24.341], [2.17, 1.879, 15.498], [1.713, 7.788, 20.618], [6.986, 6.431, 22.331], [3.485, 7.685, 23.912], [8.733, 5.287, 20.776], [3.485, 2.432, 23.908], [5.332, 3.946, 18.943], [10.486, 2.434, 23.909], [5.344, 5.985, 16.158], [10.459, 1.5, 20.254], [1.732, 8.832, 24.335], [1.736, 5.019, 22.815], [1.604, 9.135, 19.052], [0.75, 8.394, 14.554], [3.488, 1.185, 22.32], [10.47, 7.931, 18.686], [3.435, 6.585, 20.158], [5.232, 3.579, 24.336], [7.071, 6.46, 20.157], [3.399, 6.322, 16.816], [10.489, 3.904, 22.522], [8.729, 1.142, 24.278], [1.875, 5.251, 20.454], [1.742, 6.391, 24.284], [1.735, 10.271, 22.807], [7.387, 7.543, 18.364], [3.49, 6.435, 22.328], [3.484, 9.159, 22.526], [10.486, 6.431, 22.331], [8.738, 6.391, 24.286], [5.223, 7.933, 20.186], [6.999, 1.309, 20.15], [6.984, 1.181, 22.322], [5.237, 8.828, 24.334], [6.987, 7.683, 23.913], [2.731, 7.57, 18.361], [3.699, -0.098, 18.78], [10.486, 7.687, 23.91], [1.56, 2.614, 20.631], [5.021, 8.514, 17.67], [6.984, 2.434, 23.906], [8.738, 5.021, 22.813], [5.236, 6.388, 24.29], [1.793, 0.064, 20.609], [10.425, -0.009, 18.856], [5.356, 2.52, 20.388], [3.344, -0.061, 17.198], [1.269, 1.99, 12.936], [8.746, 9.236, 14.389], [7.499, 2.445, 16.563], [1.487, 3.86, 18.903], [7.992, 9.993, 15.663], [7.085, 1.016, 15.626], [1.995, 4.864, 17.662], [2.573, 10.33, 13.971], [2.324, 8.59, 14.15], [5.811, 0.095, 15.887], [4.357, 5.72, 18.514], [6.977, 7.207, 14.177], [10.214, 9.646, 13.935], [8.996, 10.049, 16.924], [6.901, 3.784, 15.751], [4.838, 4.077, 15.497], [9.176, 2.381, 16.635], [8.732, 4.171, 19.616], [10.646, 0.481, 14.816], [1.825, 10.148, 17.161], [3.724, 1.738, 15.498], [6.818, 10.125, 18.854], [8.651, 7.022, 16.017], [10.326, 4.672, 19.145], [7.235, 4.779, 18.985], [4.378, 0.526, 16.22], [8.581, 7.446, 14.368], [3.212, 7.864, 15.412], [4.609, 2.676, 14.584], [5.244, 9.327, 19.121], [8.72, 7.747, 20.474]]}, "run_times": ["melt and quench of 2 cells with the learned potential PET-MAD, 64 runs (177 atoms): 2,160 to 5,797 s each on 4 vCPUs (AMD EPYC, Intel Xeon).", "r²SCAN relaxation, 128 runs (177 atoms): 133 to 955 s each on 16 vCPUs (AMD EPYC, Intel Xeon).", "HSE06 single point, 4 runs (177 atoms): 702 to 1,275 s each on 16 vCPUs (AMD EPYC, Intel Xeon)."]}